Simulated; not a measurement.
{"formula": "LaFeO3", "space_group": "Pnma", "property": "relaxed structure and ground state", "method": {"name": "optB86b-vdW", "program": "VASP 6.6.1", "in_general": "The crystal is relaxed with density functional theory in VASP, a plane-wave PAW code, using optB86b-vdW, a nonlocal van der Waals functional, with spin. DFT starts from a learned potential's guess (PET-MAD or PET-OMat) where that lies near the starting structure, and from the starting structure too where the guess goes far. A few collinear magnetic orders are tried wherever a moment survives, and the relaxation keeps the starting symmetry unless such an order lowers it. All this is at 0 K, for perfectly ordered crystals, without zero-point energy, spin–orbit coupling or a Hubbard U. VASP gives the energies, forces and stresses, and our own optimiser moves the atoms and the cell, with the stress corrected for the finite cutoff.", "caveats": ["This functional's exchange is a GGA's, which makes a magnetic insulator's gap far too narrow, or closes it. In our test rev-vdW-DF2 gave NiCl₂ 1.0 eV, where HSE06 gave 4.2.", "The ground state's runs didn't search the filling of the open d or f shell, so a state of lower energy, perhaps with a gap, may have been missed."]}, "notes": ["This functional's exchange is a GGA's, which makes a magnetic insulator's gap far too narrow, or closes it. In our test rev-vdW-DF2 gave NiCl₂ 1.0 eV, where HSE06 gave 4.2."], "structure": {"cell": {"a": 5.424, "b": 7.68, "c": 5.483}, "sites": [["La", "4c", 0.0127, 0.25, 0.497], ["Fe", "4a", 0, 0, 0], ["O", "4c", 0.4974, 0.25, 0.5573], ["O", "8d", 0.2357, 0.5302, 0.7357]], "relaxed_in": "optB86b-vdW", "starting_structure": "a measured one from the Crystallography Open Database", "before_relaxation": {"space_group": "Pnma", "cell": {"a": 5.565, "b": 7.852, "c": 5.555}, "sites": [["La", "4c", 0.0289, 0.25, 0.4933], ["Fe", "4a", 0, 0, 0], ["O", "4c", 0.486, 0.25, 0.5741], ["O", "8d", 0.2173, 0.5394, 0.7182]]}}, "values": {"volume_Å3_per_atom": 11.42, "density_g_per_cm3": 7.06, "band_gap_eV": 0.0, "magnetic_order": "ferromagnetic", "net_spin_moment_μB_per_formula_unit": 3.0, "largest_atomic_spin_moment_μB": 2.49}, "measured": ["Measured at 275 K: a = 5.565 Å, b = 7.852 Å and c = 5.555 Å (Dixon et al., Journal of Solid State Chemistry, 2015; COD 1561805). The relaxed volume is 5.9% smaller. In the measured cell, the relaxed fractional coordinates put every atom within 0.16 Å of its measured place."], "notes_on_the_results": {"notes": ["Relaxed LaFeO₃: space group Pnma, 20 atoms in the primitive cell, 11.42 Å³ per atom, 7.06 g/cm³", "Neighbours: La has 12 O at 2.44 to 3.04 Å [distorted LaO₁₂ cuboctahedron]. Fe has 6 O (2 at 1.94 and 4 at 1.95 Å) [FeO₆ octahedron]. O1 has 2 Fe at 1.95 Å (161° apart) and 3 La (1 at 2.44, 1 at 2.65 and 1 at 2.81 Å). O2 has 2 Fe at 1.94 and 1.95 Å (165° apart) and 4 La at 2.51 to 3.01 Å. The shortest La–Fe distance is 3.27 Å, La–La 3.83 Å and Fe–Fe 3.84 Å.", "Elemental Fe couldn't be calculated in optB86b-vdW, so there is no formation energy.", "Magnetism: ferromagnetic, with a net moment of 3.00 μB per formula unit (μ₀M = 0.612 T). The pairs that O bridges at over 140° are Fe–O–Fe at 3.84 Å (161°) and 3.86 Å (165°). The moments within atomic spheres, whose radii are about 0.4 of each atom's shortest bond and so grow with it, are Fe 2.49, O1 0.09, O2 0.08 μB.", "This is the lowest state found from 23 collinear starts. On the structure relaxed from parallel spins, rougher runs with fewer k-points give the states these energies in meV per Fe, by the share of Fe–Fe pairs that are opposed: parallel, 0; 1/6 at 3.85 Å and 2/5 at 5.44 Å, +43; 1/6 at 3.85 Å and 3/10 at 5.44 Å, +45; 1/3 at 3.85 Å and 2/5 at 5.44 Å, +63; all at 3.85 Å and none at 5.44 Å (3.4 μB on Fe), +146. With each relaxed and with the full k-points, the best other state lies 21 meV per Fe higher. The best other state turns over less often than the simplest orders do, as with two layers up and two down, or unevenly, as with one spin in four. The lowest of those simplest orders lies at +78 meV per Fe with the full k-points. The list leaves out further states, from +64 up.", "Band gap (optB86b-vdW): none, so it is a metal. The density of states at the Fermi level, averaged over about 0.1 eV, is 0.53 per eV per atom. Its spin polarisation is 64%, in favour of the minority spin."]}, "run_times": {"this_calculation": ["VASP, optB86b-vdW single point, 33 runs: from 1.7 min (20 atoms, 24 k-points, spin-polarised, light settings) to 8.8 h (80 atoms, 16 k-points, spin-polarised, light settings) on 32 vCPUs, summing to 24 h.", "The learned potential PET-OMat, finite-difference Hessian to precondition DFT's relaxation, 12 runs: from 8 s (20 atoms) to 20 s (40 atoms) on 4 vCPUs, summing to 3.4 min.", "VASP, optB86b-vdW relaxation, 12 runs (spin-polarised): from 23 min (20 atoms, 200 k-points, 5 steps) to 4.4 h (40 atoms, 96 k-points, 7 steps) on 32 vCPUs, summing to 26 h.", "VASP, optB86b-vdW single point with band energies (20 atoms, 240 k-points, bands at 116 k-points, spin-polarised): 36 min on 32 vCPUs (AMD EPYC).", "Together these used 1643 vCPU-hours."]}}